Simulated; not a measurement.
{"material": "amorphous SiO₂/largely crystalline HfO₂ with an oxide layer of 75% Sc and 25% Ti", "family": "dipole layers between amorphous silica and largely crystalline hafnia", "design": {"dopant": "Ti", "codopant": "Sc", "share": 75}, "added_cations_1e14_per_cm2": {"Sc": 5.44, "Ti": 1.81}, "method": "Learned potentials made this structure. NEP89 quenched the two films, and PET-MAD relaxed them, and then, with every mass set to 25 u, melted the middle of the stack at 5000 K, held it at 3200 K for 4.5 ps, cooled it to 1400 K in 9 ps and then to 100 K, and relaxed it. r²SCAN at 500 eV (PAW, Γ point, dipole correction) then relaxed it for up to 12 steps, towards 0.12 eV/Å. Atoms tagged 0 stayed where the potentials put them, and those tagged 2 moved as one body. The undoped stacks' and crystalline oxides' values were calculated beforehand in the DFT code, with the same PAW files. A threshold shift is the vacuum step of a blank, which is the same stack with a layer of HfO₂, less this stack's.", "check_against_measurements": "This method missed its check: for six elements, differences between mean shifts were 0.32 V off, where 0.25 was allowed and predicting no change gives 0.44. That supports a large change's direction, and not its size. The other quantities are unchecked. Measured with Sc alone, in other stacks: −0.05 V for a whole film of its oxide, with fixed charge taken out (Adachi et al., ECS Transactions 11(4), 157, 2007). Measured with Ti alone, in other stacks: about +0.25 V for 1 nm of its oxide (Maeng et al., Applied Physics Letters 96, 082905, 2010).", "limits": "There is no silicon channel, gate metal or fixed charge, and the layer was put at the interface by hand. The potentials have no explicit long-range electrostatics. PET-MAD's energies favour large dipoles more than r²SCAN's do, so it probably exaggerates differences between layers. The slab's free faces can set its gap. The melt's height is fixed by an assumed volume for each oxide, which the added thickness mostly repeats.", "note": "This is one small glass. Its step scatters from glass to glass by 0.6 to 1.2 V, depending on the layer, so only the mean of many is a prediction. A state's shares are as the DFT code divides it among the atoms, and another division would give other shares.", "zero_of_the_shifts": "The blank only adds HfO₂ to HfO₂, which should shift nothing, yet its vacuum step lies 0.26 ± 0.05 V from that of the stack with no layer, for an unknown cause. So the zero of these shifts is unsure by about that much, and those from the blank were mostly more negative than the measured ones. This layer's mean shift is negative from the blank and positive from the stack with no layer, so the calculation doesn't show which way it moves a threshold.", "threshold_shift_of_all_cells_V": {"mean": -0.134, "standard_error": 0.06, "cells": 128, "mean_from_the_stack_with_no_layer": 0.131}, "r2SCAN": {"vacuum_step_hafnia_less_silica_eV": -1.037, "slab_gap_eV": 3.377, "highest_filled_state_shares": {"O": 0.94, "Si": 0.0, "Hf": 0.03, "Sc": 0.03, "Ti": 0.01}, "lowest_empty_state_shares": {"O": 0.19, "Si": 0.0, "Hf": 0.03, "Sc": 0.02, "Ti": 0.75}, "threshold_shift_V": -0.534, "largest_force_left_eV_per_angstrom": 0.113, "dopants": {"Sc": {"effective_coordination_number": 4.87, "oxygen_bond_angstrom": 2.076, "share_of_its_oxygens_on_Si": 0.38, "share_of_its_oxygens_on_Hf": 0.54}, "Ti": {"effective_coordination_number": 5.4, "oxygen_bond_angstrom": 1.944, "share_of_its_oxygens_on_Si": 0.42, "share_of_its_oxygens_on_Hf": 0.42}}, "Si_O_Si_bridges": 43, "oxygens_on_one_Si": 10, "O_O_bonds": 0}, "structure_from_the_learned_potentials": {"cell_angstrom": [10.5, 10.5, 28.0], "elements": "O Si Si O O Si Si O O Si O O O O O O Si Si O O O O O Si O O O O O Si O O Si Si Si O O O O O Si O Si O O Si O Si O O O O O O Si Si Si O Si O Si O O O O O Si Si Si O O O O O O O Hf O O Hf Hf O Hf O Hf O O Hf O O O Hf O O Hf O Hf O O Hf O O O O Hf O O O Hf Hf O O O Hf O Hf O Hf O O O Hf O Hf O Hf O O O Hf O O Hf O O Hf O Hf O O O Hf O O Sc Sc O O Sc Ti Sc Ti O O Sc O O O O O O O O Sc O", "tags": "011101101001001000001100111100000101100011010011010001100011010011011000122121121211212112122221111211222212211222212111211221121211122122112122111111111111111111111", "positions_angstrom": [[3.617, 1.126, 7.457], [0.273, 0.49, 11.786], [6.84, 2.023, 11.251], [7.93, 1.258, 10.296], [2.63, 7.328, 5.63], [7.065, 5.121, 11.354], [3.145, 1.302, 11.404], [6.095, 4.151, 5.867], [9.941, 3.868, 13.101], [1.507, 3.139, 6.253], [9.418, 0.23, 6.084], [2.024, 8.308, 10.099], [2.141, 4.634, 6.014], [0.182, 6.115, 6.076], [5.782, 2.574, 10.162], [10.441, 2.784, 5.92], [6.279, 2.517, 6.057], [1.749, 6.162, 6.406], [7.219, 9.412, 6.935], [8.988, 1.961, 8.007], [0.456, 9.345, 11.946], [4.204, 0.089, 11.43], [2.459, 2.173, 5.356], [8.832, 9.543, 7.036], [2.722, 2.556, 14.598], [2.178, 4.485, 12.889], [5.042, 8.146, 11.368], [0.274, 5.072, 10.69], [9.32, 8.074, 6.64], [2.61, 7.685, 8.726], [4.846, 8.746, 6.397], [6.202, 2.205, 7.656], [6.778, 5.261, 6.857], [4.434, 9.293, 12.371], [9.443, 6.507, 7.012], [10.447, 0.944, 10.255], [6.664, 1.012, 17.045], [1.699, 2.822, 7.848], [9.465, 6.393, 8.643], [7.808, 2.2, 5.605], [8.662, 7.133, 12.689], [5.832, 5.882, 10.592], [3.26, 8.761, 6.173], [9.264, 7.157, 11.151], [5.09, 1.649, 5.341], [9.194, 1.832, 6.382], [2.778, 1.608, 9.892], [1.673, 8.304, 11.681], [9.324, 9.931, 8.535], [8.233, 4.929, 10.275], [3.969, 6.852, 9.039], [2.619, 8.9, 7.651], [6.53, 4.688, 8.357], [6.781, 1.29, 12.685], [3.311, 3.411, 13.389], [3.077, 2.262, 8.484], [6.088, 8.315, 7.303], [6.265, 6.781, 6.813], [9.506, 5.898, 10.143], [1.753, 1.029, 12.165], [3.602, 1.123, 5.826], [3.85, 2.525, 12.16], [8.343, 5.433, 6.513], [1.749, 6.509, 8.014], [2.937, 8.689, 12.683], [5.079, 9.605, 13.799], [5.746, 3.326, 8.734], [9.156, 0.912, 9.267], [5.245, 7.304, 9.992], [5.972, 8.356, 8.936], [3.092, 10.142, 5.323], [4.138, 3.494, 8.584], [9.89, 6.586, 13.637], [0.296, 7.973, 20.653], [0.344, 9.724, 22.608], [9.576, 9.519, 18.455], [1.71, 9.722, 21.133], [7.131, 8.05, 17.304], [4.211, 0.648, 16.559], [6.959, 2.715, 21.152], [5.483, 8.013, 18.553], [5.548, 0.97, 20.663], [7.748, 2.762, 16.684], [7.039, 9.75, 15.356], [9.551, 4.466, 22.244], [9.686, 9.435, 15.553], [8.403, 9.72, 22.674], [0.275, 4.534, 18.49], [4.207, 6.285, 18.576], [8.07, 4.465, 20.865], [1.612, 8.125, 16.976], [6.959, 6.216, 21.151], [3.146, 9.72, 22.668], [8.405, 6.22, 22.673], [1.71, 2.721, 21.131], [6.768, 9.843, 18.986], [2.758, 6.166, 17.042], [4.232, 9.753, 18.848], [7.42, 3.9, 14.845], [6.962, 9.717, 21.147], [1.544, 9.688, 19.008], [4.367, 8.195, 16.771], [5.589, 2.716, 22.624], [5.543, 4.465, 20.665], [1.709, 6.222, 21.133], [2.825, 7.973, 20.849], [6.689, 6.186, 19.02], [8.073, 7.967, 20.86], [9.549, 7.968, 22.243], [5.248, 4.477, 18.578], [9.448, 6.211, 18.981], [5.545, 7.961, 20.665], [8.404, 2.715, 22.677], [9.551, 0.969, 22.242], [5.59, 6.214, 22.624], [2.902, 9.732, 17.375], [0.293, 4.471, 20.652], [5.384, 1.031, 18.582], [9.136, 1.378, 17.543], [1.539, 6.226, 18.869], [0.346, 2.722, 22.609], [3.312, 2.648, 16.487], [6.658, 2.728, 19.004], [4.292, 4.47, 22.246], [5.588, 9.718, 22.614], [0.142, 7.828, 18.521], [6.606, 4.476, 17.118], [2.827, 0.97, 20.847], [9.154, 4.172, 17.324], [4.292, 7.969, 22.246], [4.125, 2.723, 18.432], [2.056, 6.498, 15.096], [0.32, 0.874, 18.492], [2.823, 4.474, 20.849], [0.345, 6.22, 22.61], [8.081, 9.98, 17.174], [0.298, 0.975, 20.651], [4.293, 0.968, 22.244], [0.973, 2.718, 19.053], [1.779, 4.363, 17.095], [8.076, 0.968, 20.857], [8.029, 6.052, 17.403], [3.146, 2.721, 22.66], [3.146, 6.223, 22.665], [3.21, 6.294, 13.541], [0.244, 7.693, 15.255], [1.541, 6.825, 12.247], [1.799, 0.998, 17.106], [8.351, 2.756, 13.5], [0.467, 5.14, 12.526], [5.78, 0.832, 14.993], [5.791, 4.846, 15.182], [9.649, 0.968, 12.822], [4.5, 4.46, 13.705], [5.961, 8.018, 15.308], [7.47, 6.006, 12.633], [4.89, 6.659, 14.426], [7.015, 6.293, 15.566], [5.286, 2.726, 15.592], [4.198, 4.744, 16.516], [9.786, 6.959, 16.724], [7.073, 3.571, 11.935], [8.081, 8.522, 13.144], [8.619, 10.179, 14.07], [8.115, 1.516, 15.05]]}, "structure_after_r2SCAN": {"cell_angstrom": [10.5, 10.5, 28.0], "elements": "O Si Si O O Si Si O O Si O O O O O O Si Si O O O O O Si O O O O O Si O O Si Si Si O O O O O Si O Si O O Si O Si O O O O O O Si Si Si O Si O Si O O O O O Si Si Si O O O O O O O Hf O O Hf Hf O Hf O Hf O O Hf O O O Hf O O Hf O Hf O O Hf O O O O Hf O O O Hf Hf O O O Hf O Hf O Hf O O O Hf O Hf O Hf O O O Hf O O Hf O O Hf O Hf O O O Hf O O Sc Sc O O Sc Ti Sc Ti O O Sc O O O O O O O O Sc O", "tags": "011101101001001000001100111100000101100011010011010001100011010011011000122121121211212112122221111211222212211222212111211221121211122122112122111111111111111111111", "positions_angstrom": [[3.617, 1.126, 7.457], [0.37, 0.56, 11.697], [6.903, 2.031, 11.266], [7.982, 1.238, 10.314], [2.63, 7.328, 5.63], [7.115, 5.126, 11.361], [3.257, 1.347, 11.398], [6.095, 4.151, 5.867], [10.162, 3.958, 13.066], [1.507, 3.139, 6.253], [9.418, 0.23, 6.084], [2.06, 8.344, 10.096], [2.141, 4.634, 6.014], [0.182, 6.115, 6.076], [5.844, 2.583, 10.164], [10.441, 2.784, 5.92], [6.279, 2.517, 6.057], [1.749, 6.162, 6.406], [7.219, 9.412, 6.935], [8.988, 1.961, 8.007], [0.467, 9.413, 11.89], [4.371, 0.171, 11.358], [2.459, 2.173, 5.356], [8.832, 9.543, 7.036], [2.787, 2.822, 14.568], [2.388, 4.634, 12.714], [4.98, 8.121, 11.378], [0.35, 5.33, 10.711], [9.32, 8.074, 6.64], [2.61, 7.685, 8.726], [4.846, 8.746, 6.397], [6.202, 2.205, 7.656], [6.778, 5.261, 6.857], [4.51, 9.385, 12.333], [9.443, 6.507, 7.012], [10.534, 0.997, 10.165], [6.93, 1.28, 16.92], [1.699, 2.822, 7.848], [9.465, 6.393, 8.643], [7.808, 2.2, 5.605], [8.667, 7.144, 12.74], [5.884, 5.907, 10.6], [3.26, 8.761, 6.173], [9.13, 7.275, 11.154], [5.09, 1.649, 5.341], [9.194, 1.832, 6.382], [2.827, 1.633, 9.901], [1.745, 8.43, 11.683], [9.324, 9.931, 8.535], [8.306, 4.957, 10.306], [3.969, 6.852, 9.039], [2.619, 8.9, 7.651], [6.53, 4.688, 8.357], [6.882, 1.311, 12.715], [3.461, 3.558, 13.326], [3.077, 2.262, 8.484], [6.088, 8.315, 7.303], [6.265, 6.781, 6.813], [9.504, 6.018, 10.174], [1.852, 1.05, 12.132], [3.602, 1.123, 5.826], [3.967, 2.546, 12.181], [8.343, 5.433, 6.513], [1.749, 6.509, 8.014], [2.962, 8.971, 12.653], [5.223, 9.658, 13.725], [5.746, 3.326, 8.734], [9.186, 0.915, 9.257], [5.247, 7.302, 9.989], [5.972, 8.356, 8.936], [3.092, 10.142, 5.323], [4.138, 3.494, 8.584], [9.997, 6.674, 13.569], [0.615, 8.155, 20.55], [0.664, 9.906, 22.504], [9.893, 9.684, 18.29], [2.03, 9.904, 21.03], [7.458, 8.211, 17.169], [4.473, 0.814, 16.453], [7.279, 2.897, 21.048], [5.8, 8.182, 18.422], [5.868, 1.152, 20.56], [8.144, 2.921, 16.586], [7.215, 9.984, 15.305], [9.87, 4.648, 22.14], [9.895, 9.51, 15.378], [8.723, 9.902, 22.57], [0.606, 4.72, 18.39], [4.532, 6.466, 18.507], [8.39, 4.647, 20.761], [1.905, 8.312, 16.838], [7.279, 6.398, 21.048], [3.466, 9.902, 22.564], [8.724, 6.402, 22.57], [2.03, 2.903, 21.027], [7.094, 10.044, 18.846], [3.097, 6.382, 16.956], [4.554, 9.932, 18.743], [7.629, 3.939, 14.761], [7.282, 9.899, 21.043], [1.855, 9.854, 18.906], [4.65, 8.335, 16.684], [5.909, 2.898, 22.52], [5.863, 4.647, 20.562], [2.029, 6.404, 21.029], [3.145, 8.155, 20.746], [7.012, 6.353, 18.901], [8.393, 8.149, 20.756], [9.869, 8.15, 22.14], [5.572, 4.648, 18.481], [9.759, 6.392, 18.886], [5.864, 8.143, 20.561], [8.723, 2.897, 22.573], [9.871, 1.151, 22.138], [5.91, 6.396, 22.52], [3.212, 9.893, 17.279], [0.613, 4.653, 20.548], [5.685, 1.231, 18.485], [9.437, 1.537, 17.494], [1.863, 6.424, 18.758], [0.666, 2.904, 22.505], [3.52, 2.846, 16.416], [6.97, 2.902, 18.942], [4.612, 4.652, 22.142], [5.908, 9.9, 22.511], [0.448, 8.0, 18.41], [6.924, 4.58, 17.02], [3.147, 1.152, 20.744], [9.502, 4.354, 17.207], [4.612, 8.151, 22.142], [4.441, 2.903, 18.319], [2.321, 6.59, 15.015], [0.632, 1.042, 18.406], [3.143, 4.656, 20.746], [0.665, 6.402, 22.506], [8.349, 10.186, 17.074], [0.618, 1.157, 20.548], [4.613, 1.15, 22.14], [1.288, 2.897, 18.946], [2.124, 4.548, 17.028], [8.396, 1.15, 20.753], [8.341, 6.204, 17.296], [3.466, 2.903, 22.556], [3.466, 6.405, 22.561], [3.471, 6.399, 13.453], [0.536, 7.81, 15.132], [1.693, 6.985, 12.328], [2.088, 1.168, 17.018], [8.588, 2.827, 13.428], [0.641, 5.277, 12.518], [5.916, 1.006, 14.917], [6.019, 4.963, 15.097], [9.726, 1.06, 12.686], [4.678, 4.599, 13.578], [6.346, 8.136, 15.085], [7.522, 5.967, 12.67], [5.127, 6.756, 14.406], [7.307, 6.386, 15.464], [5.375, 2.896, 15.396], [4.522, 4.94, 16.456], [10.119, 7.084, 16.621], [7.158, 3.573, 11.917], [7.99, 8.454, 13.335], [8.763, 10.256, 13.976], [8.561, 1.621, 15.006]]}, "run_times": ["melt and quench of 2 cells with the learned potential PET-MAD, 64 runs (165 atoms): 2,443 to 5,454 s each on 4 vCPUs (AMD EPYC, Intel Xeon).", "r²SCAN relaxation, 128 runs (165 atoms): 82 to 1,142 s each on 16 vCPUs (AMD EPYC, Intel Xeon).", "HSE06 single point, 4 runs (165 atoms): 401 to 666 s each on 16 vCPUs (AMD EPYC)."]}